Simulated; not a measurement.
{"formula": "Co2B", "space_group": "Pnma", "property": "electric field gradients and quadrupole couplings", "method": {"name": "r²SCAN", "program": "dft", "known_error": "In our tests on 74 crystals, none a known magnet or with a U, 83 quadrupole couplings lay typically 10% from the measured ones, but small ones can be far off, and in four salts with nearly degenerate d orbitals Fe's Mössbauer splittings were mostly 1.6 to 3 times too large."}, "notes": ["The gradients are for atoms at rest. Vzz is the tensor's principal value of largest size. A coupling is the size of eQVzz/h, for the isotope's tabulated quadrupole moment Q (Stone, IAEA, INDC(NDS)-0833, 2021). A site's number counts its element's sites in the structure's order.", "The gradients are those of the magnetic state, whose order, uneven filling of the orbitals or slight distortion can give a site a gradient or an asymmetry that the structure's symmetry forbids. Where it makes a site's atoms differ, the largest is given. An NQR line leaves out the hyperfine field of that order, which would split it.", "The remaining notes are on the crystal's structure and ground state.", "r²SCAN puts the magnetic metals Cr, Fe and Co too low in energy beside many of their compounds, so one that has been made can seem unstable, most of all where that element is among its competing phases.", "r²SCAN can give a metal moments that are too large, or that the real one lacks, and can choose the wrong order."], "caution": "Some of these results are doubtful; see the notes after them.", "values": {"sites": {"Co1": {"Vzz_1e21_V_per_m2": 4.82, "asymmetry": 0.47, "isotope": "59Co", "quadrupole_coupling_size_MHz": 48.9, "highest_NQR_line_MHz": 10.2}, "Co2": {"Vzz_1e21_V_per_m2": 2.62, "asymmetry": 0.21, "isotope": "59Co", "quadrupole_coupling_size_MHz": 26.6, "highest_NQR_line_MHz": 5.68}, "B": {"Vzz_1e21_V_per_m2": 0.36, "asymmetry": 0.89, "Vzz_axis": "at 74° to its shortest bond (to Co)", "isotope": "11B", "quadrupole_coupling_size_MHz": 0.35, "highest_NQR_line_MHz": 0.197}}}, "structure": {"cell": {"a": 5.15, "b": 3.302, "c": 6.127}, "sites": [["Co", "4c", 0.02, 0.25, 0.1723], ["Co", "4c", 0.1489, 0.25, 0.5659], ["B", "4c", 0.2534, 0.25, 0.8847]], "relaxed_in": "r²SCAN", "starting_structure": "a calculated one from the Alexandria database"}, "ground_state": {"method": "r²SCAN", "program": "dft", "energy_above_hull_meV_per_atom": 104, "magnetic_order": "ferromagnetic"}, "notes_on_the_results": {"notes": ["By Löwdin's projections, B's p orbital along the axis of Vzz holds 0.93 electrons, and the two across it 0.97 each on average. These counts move charge from anions to cations, so they compare only between sites with like neighbours, and to about 0.03 electron. In our tests an imbalance of under 0.2 electron followed the gradient poorly.", "At Co1 and Co2, a coarser mesh of k-points may change the gradient by up to a quarter, or by 0.04 × 10²¹ V/m² where it is small.", "Where the asymmetry is near 1, Vzz's sign and axis say little.", "The remaining notes are on the crystal's structure and ground state.", "Another structure of this formula, a measured one (COD 1511063) in space group I4/mcm, lies 95 meV per atom below the crystal."]}, "run_times": {"this_property": ["r²SCAN single point with electric field gradients, 2 runs (12 atoms, spin-polarised): 37 s (840 k-points) and 51 s (1,764 k-points) on 16 vCPUs (AMD EPYC).", "r²SCAN single point (12 atoms, 840 k-points, spin-polarised): 43 s on 16 vCPUs (AMD EPYC).", "Together these used 35 vCPU-minutes."]}}